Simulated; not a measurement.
{"step": "Al(N(CH3)2)2(acac)* → Al(N(CH3)2)2* + acac*", "abbreviations": {"acac": "acetylacetonate, C5H7O2"}, "face": "RhAl(110)", "about": "Part of a network of reactions for the thermal atomic layer deposition of RhAl on itself. The slab was cut from the crystal at rev-vdW-DF2's lattice (a = 2.990 Å), and is 6.4 Å thick, with its lowest 50% of atoms held and Al and Rh outermost. In rev-vdW-DF2 it had the lowest surface energy of 8 endings of 5 low-index faces that aren't polar, each in its smallest cell, at chemical potentials midway between those of the film's equilibria with its two neighbouring solids. In rev-vdW-DF2's tests of this slab with Cl, CO and an adatom, a finer k-mesh than the energies' moved an energy of adsorption by up to 0.04 eV (2.3%), a wider cell (where the site was the same) by 0.009 eV (0.5%), and more held layers by 0.06 eV (3.7%), where the percentages are of those energies' mean size.", "method": "Plane-wave PAW DFT in our DFT code. rev-vdW-DF2 made the structures and vibrations, from starts that learned potentials proposed, and r²SCAN+rVV10, optB88-vdW and RPBE are single points on those structures. optB88-vdW is close kin to rev-vdW-DF2, so their agreement shows little, and RPBE has no dispersion, so it binds large fragments too weakly. A star marks what is adsorbed. Each fragment is alone in its cell on a clean face, where a film that grows is crowded and rough. Energies are electronic, with no zero-point energy unless they say so. The slab is Al56Rh56, with its lowest 56 atoms held, in a cell of 1.77 nm² by 27.5 Å, with a dipole correction. Its k-mesh is 2×2 shifted for structures and 2×2 shifted for energies, which are extrapolated from a Gaussian smearing of 0.2 eV. Each energy had a search for lower electronic states. rev-vdW-DF2's also tested for a magnet, and the other methods have spin only where it found one. Wavenumbers are with the slab held still, so by the reduced mass the stretch of a bond to one of its atoms is too low, by up to about half where that atom is much the lighter. Reactants and products are each at their lowest found, and apart, from runs that aren't among those timed here. Free molecules and solids were relaxed in rev-vdW-DF2 too, in cells and meshes of their own, and each method has one cutoff for them and the slab. Atoms count as bonded within 1.22 times the sum of their covalent radii plus 0.1 Å, and hollows of different stacking aren't told apart.", "search": "The learned potential PET-MAD began 32 scans, and refined the lowest, which it also tried at 24 other places. Another learned potential climbed from 32 copies of the lowest tops. DFT tried 3 of the lowest paths, and a lower one may exist. Moves between sites and conformers are taken to be faster than the step. One calculator jumped between all these structures, which is the likely cause of any warning on its trajectory's energy.", "known_errors": ["Against 15 barriers of small molecules on Ru, Rh, Ir and NiAl, derived from measurements (three are those of functionals that match molecular beams, one of them RPBE), the mean absolute error was 0.41 eV (46% of the mean size) in rev-vdW-DF2, 0.50 (55%) in r²SCAN+rVV10, 0.35 (39%) in optB88-vdW and 0.16 (18%) in RPBE. On average rev-vdW-DF2 put the 7 from the gas 0.56 eV (77%) too low, the 5 splittings on the surface 0.29 eV (31%) too low and the 3 recombinations 0.28 eV (22%) too high. In rev-vdW-DF2, 29 differences between them of over 0.2 eV (0.87 on average) were 58% off, and 86% had the right sign. So rev-vdW-DF2 missed our pass mark (0.2 eV and 25%, with differences under 50% off and 85% right in sign). RPBE met it. Trends between faces are barely tested. No measured case had a halogen, a precursor or a large ligand, or was on Mo or a silicide.", "In all 26 whole reactions that were checked against tabulated enthalpies (of metal halides, carbonyls and RuO₄), all four methods put the way from the gaseous precursor to the film too far uphill, by a mean 1.6 to 1.9 eV a molecule (47% to 57% of the mean size). Their spread doesn't show this error, and how it's shared among the steps is unknown.", "A random 162 steps were searched again on PET-MAD alone, about three times as hard and from another seed. In rev-vdW-DF2 its top was over 0.1 eV lower (about 14% of a typical barrier) in 24, and that much higher in 11. Only 10 of the lower ones were converged saddles that lead to the products, and those were at most 0.5 eV lower.", "As a test of the program alone, VASP made r²SCAN+rVV10 single points on the same structures for 1099 steps of smaller fragments without spin. Its barriers differed from our DFT code's by a mean 0.004 eV (0.6% of their mean size), and by at most 0.03."], "outcome": "The top is a saddle that was converged on DFT's forces, with a negative curvature along its mode. DFT relaxations from its two sides gave the structures before and after it. Those could stop at 0.05 eV/Å, so either may be a shelf and no true minimum.", "top_above_the_reactants_eV": {"rev-vdW-DF2": 1.36, "r²SCAN+rVV10": 1.44, "optB88-vdW": 1.39, "RPBE": 1.29, "range": "0.15 eV, 11% of their mean size (0.08 eV without RPBE)"}, "top_above_the_free_molecule_eV": {"rev-vdW-DF2": -0.93, "r²SCAN+rVV10": -1.25, "optB88-vdW": -0.92, "RPBE": 1.86, "range": "3.11 eV, 251% of their mean size (0.33 eV without RPBE)", "signs": "differ, but only by RPBE's"}, "reaction_energy_eV": {"rev-vdW-DF2": 0.37, "r²SCAN+rVV10": 0.58, "optB88-vdW": 0.41, "RPBE": 0.09, "range": "0.49 eV, 135% of their mean size (0.21 eV without RPBE)", "signs": "agree"}, "rates": {"about": "By transition-state theory, at kT/h over the highest in free energy of the top and the two sides, with no tunnelling, diffusion or count of equivalent paths. Where two fragments meet, a constant is per site, and is to be multiplied by both coverages. The adsorbate's atoms vibrate harmonically on a rigid slab, with imaginary modes and those under 50 cm⁻¹ raised to that, which understates the entropy of what is loosely bound.", "°C": [200, 300, 400], "forward": {"rev-vdW-DF2_zero_point_change_to_the_top_eV": -0.07, "rev-vdW-DF2_prefactor_over_the_top_at_300_°C_per_s": "1.9e+14", "log10_rate_constant_per_s": {"rev-vdW-DF2": [0.4, 2.9, 4.7], "r²SCAN+rVV10": [-0.4, 2.3, 4.1], "optB88-vdW": [0.1, 2.7, 4.5], "RPBE": [1.2, 3.6, 5.3], "range": [1.6, 1.3, 1.2], "range_without_RPBE": [0.8, 0.6, 0.6]}}, "backward": {"rev-vdW-DF2_zero_point_change_to_the_top_eV": -0.04, "rev-vdW-DF2_prefactor_over_the_top_at_300_°C_per_s": "2.3e+13", "log10_rate_constant_per_s": {"rev-vdW-DF2": [3.2, 5.0, 6.3], "r²SCAN+rVV10": [4.6, 6.2, 7.3], "optB88-vdW": [3.3, 5.1, 6.4], "RPBE": [1.0, 3.2, 4.8], "range": [3.6, 3.0, 2.5], "range_without_RPBE": [1.4, 1.2, 1.0]}}, "from_the_gas": {"about": "Of an ideal gas that is trapped at every collision, and then either leaves or takes this step, on 15 sites a nm².", "collisions_per_site_and_s_at_10_Pa": [5500.0, 5000.0, 4600.0], "log10_chance_per_collision": {"rev-vdW-DF2": [0.0, -0.2, -0.8], "r²SCAN+rVV10": [0.0, 0.0, 0.0], "optB88-vdW": [0.0, -0.2, -0.9], "RPBE": [-27.7, -24.2, -21.6], "range": [27.7, 24.2, 21.6], "range_without_RPBE": [0.0, 0.2, 0.9]}}}, "in_rev-vdW-DF2": {"apart": {"Al(N(CH3)2)2(acac)*": "Al to 1 Al; C to 1 Rh (×3); O to 1 Al (×2); N to 1 Rh", "Al(N(CH3)2)2*": "Al to 2 Al and 2 Rh; N to 1 Al (×2)", "acac*": "O to 1 Al; C to 1 Rh (×2); O to 1 Al and 1 Rh"}, "along_the_path": {"before": {"eV_against_the_top_on_the_structures_mesh": -0.11, "parting_Al1–O7_Å": 1.96, "bonded": "Al to 2 Al and 1 Rh; C to 1 Rh (×2); O to 1 Al; O to 1 Rh; N to 1 Al"}, "top": {"eV_against_the_top_on_the_structures_mesh": 0.0, "parting_Al1–O7_Å": 2.26, "bonded": "Al to 2 Al and 1 Rh; C to 1 Rh (×2); O to 1 Al and 1 Rh (×2); N to 1 Al"}, "after": {"eV_against_the_top_on_the_structures_mesh": -0.11, "parting_Al1–O7_Å": 3.28, "bonded": "Al to 2 Al and 1 Rh; C to 1 Rh (×2); O to 1 Al and 1 Rh; O to 1 Al; N to 1 Al"}}, "at_the_top": {"bonds_to_the_slab_Å": {"Al1–Rh(s)": [2.51], "Al1–Al(s)": [2.78, 2.8], "C6–Rh(s)": [2.22], "O7–Al(s)": [1.97], "O7–Rh(s)": [2.36], "C8–Rh(s)": [2.33], "O15–Al(s)": [2.15], "O15–Rh(s)": [2.29], "N20–Al(s)": [2.09]}, "own_bonds_Å": {"C2–C6": 1.51, "Al1–O7": 2.26, "C6–O7": 1.41, "C6–C8": 1.45, "C8–C10": 1.42, "C10–C11": 1.49, "C10–O15": 1.3, "Al1–N20": 1.94, "C16–N20": 1.48, "N20–C21": 1.48, "Al1–N29": 1.8, "C25–N29": 1.45, "N29–C30": 1.45}, "bader_charge_e": -0.81, "bader_charges_e": {"Al1": 2.2, "C2": 0.02, "C6": 0.41, "O7": -1.29, "C8": -0.1, "C10": 0.65, "C11": 0.0, "O15": -1.24, "C16": 0.3, "N20": -1.47, "C21": 0.28, "C25": 0.36, "N29": -1.4, "C30": 0.36}, "work_function_eV": {"clean": 5.02, "with_it": 4.09}, "d_band_centre_of_the_bonded_atoms_when_clean_eV": -1.62, "largest_move_of_a_slab_atom_Å": 0.24, "wavenumbers_cm-1": "21 56 65 71 82 93 100 104 116 136 154 156 165 178 188 193 196 210 229 237 241 269 274 289 294 297 324 368 377 384 407 431 467 488 514 546 620 637 783 854 890 905 954 973 979 985 1006 1015 1053 1068 1076 1078 1092 1120 1129 1160 1193 1198 1226 1255 1333 1338 1346 1372 1391 1396 1398 1400 1407 1413 1415 1417 1421 1428 1432 1436 1437 1448 1450 1468 2838 2841 2847 2860 2874 2875 2885 2908 2914 2928 2937 2953 2981 2985 3004 3024 3032 3073 3083", "structure_Å": "Al1 0.00 0.00 2.18; C2 1.12 -4.10 2.89; H3 0.91 -5.17 3.03; H4 2.15 -4.01 2.52; H5 1.06 -3.60 3.88; C6 0.12 -3.48 1.96; O7 0.41 -2.15 1.61; C8 -1.27 -3.84 2.19; H9 -1.44 -4.77 2.73; C10 -2.29 -2.86 2.29; C11 -3.53 -3.07 3.10; H12 -3.66 -4.12 3.39; H13 -4.41 -2.73 2.54; H14 -3.46 -2.44 4.01; O15 -2.15 -1.74 1.66; C16 2.82 -0.83 2.93; H17 2.75 -0.75 4.03; H18 2.56 -1.85 2.63; H19 3.87 -0.65 2.64; N20 1.93 0.14 2.27; C21 2.29 1.49 2.77; H22 1.73 2.28 2.24; H23 3.37 1.69 2.63; H24 2.07 1.57 3.85; C25 -0.18 0.01 5.06; H26 -0.19 0.95 5.65; H27 -0.69 -0.76 5.67; H28 0.87 -0.31 4.95; N29 -0.82 0.17 3.77; C30 -2.21 0.57 3.91; H31 -2.31 1.54 4.43; H32 -2.79 -0.18 4.49; H33 -2.69 0.66 2.92; Al(s) 1.93 0.05 0.18; Al(s) -0.71 -1.69 0.06; Rh(s) -0.60 0.83 -0.11; Rh(s) -0.56 -4.39 0.05; Rh(s) 1.85 -2.71 -0.17; Rh(s) -3.17 -0.83 -0.18"}}, "notes": ["Whatever has over nine atoms other than H is in a wider cell than the rest. Each energy is taken against its own cell's clean slab.", "In RPBE the reactant lies above the free molecule at this structure, so that method's rates here mean little.", "No barrier was sought between the gas and its adsorbed state."], "doubts": ["Some of these results are doubtful; see the notes after them."], "notes_on_the_results": {"doubts": ["On a rigid slab the saddle has no imaginary mode, so its lowest one is left out of the rates."]}, "run_times": ["a search for a fragment's poses with the learned potential PET-MAD (145 atoms): 1,346 s on 16 vCPUs (AMD EPYC).", "a search for a step's saddles with the learned potential PET-MAD (145 atoms): 2,558 s on 16 vCPUs (AMD EPYC).", "rev-vdW-DF2 search for a saddle and its ends in our DFT code, with the learned potential PET-MAD choosing the steps (145 atoms): 1,578 s on 16 vCPUs (AMD EPYC).", "rev-vdW-DF2 relaxation of a slab in our DFT code (112 atoms): 67 s on 16 vCPUs (AMD EPYC).", "rev-vdW-DF2 single point on a slab in our DFT code, with a search for lower electronic states, 3 runs (112 to 145 atoms): 45 to 396 s each on 16 vCPUs (AMD EPYC).", "r²SCAN+rVV10 single point on a slab in our DFT code, with a search for lower electronic states, 2 runs (112 to 145 atoms): 139 to 203 s each on 16 vCPUs (AMD EPYC).", "optB88-vdW single point on a slab in our DFT code, with a search for lower electronic states, 2 runs (112 to 145 atoms): 38 to 70 s each on 16 vCPUs (AMD EPYC).", "RPBE single point on a slab in our DFT code, with a search for lower electronic states, 2 runs (112 to 145 atoms): 48 s each on 16 vCPUs (AMD EPYC).", "searches for saddles and their ends with a learned potential, and not DFT (145 atoms): 13 s on one shared H100.", "rev-vdW-DF2 force constants of an adsorbate by finite differences in our DFT code, 6 runs (145 atoms): 1,005 to 3,603 s each on 16 vCPUs (AMD EPYC, Intel Xeon)."]}